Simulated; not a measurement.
{"formula": "PbCd3(CO3)4", "space_group": "R32", "property": "effective masses", "method": {"name": "r²SCAN without spin–orbit coupling or phonons, as the bare bands' conductivity masses, averaged over each edge's carriers at 300 K", "program": "The DFT code and BoltzTraP2 26.3.1"}, "notes": ["A carrier's mass is the harmonic mean over directions.", "The distance to the next band is the least at one k-point, among the states within 0.1 eV of the edge.", "Spin–orbit coupling on its heavy atoms can change the masses markedly.", "Coordinates of k are in the reciprocal axes of the conventional cell.", "The remaining notes are on the crystal's structure and ground state.", "The gap in r²SCAN is typically 20 to 30% too narrow, by our tests.", "With spin–orbit coupling a gap in r²SCAN is usually too narrow, so it needn't be nearer the real one than the gap without."], "caution": "Some of these results are doubtful; see the notes after them.", "values": {"electron_mass_mₑ": 3.6, "electron_masses_by_direction_mₑ": {"in the ab plane": 3.1, "along c": 5.5}, "electron_density_of_states_mass_mₑ": 4.2, "effective_density_of_conduction_states_at_300_K_per_cm3": 2.1e+20, "conduction_bottom_at": "Γ", "distance_to_the_next_conduction_band_eV": 0.76, "hole_mass_mₑ": 2.2, "hole_masses_by_direction_mₑ": {"in the ab plane": 1.9, "along c": 3.8}, "hole_density_of_states_mass_mₑ": 2.3, "effective_density_of_valence_states_at_300_K_per_cm3": 8.5e+19, "valence_top_at": "zone-boundary point k = (0, 1, 0.5)", "distance_to_the_next_valence_band_eV": 0.33}, "structure": {"cell": {"a": 10.088, "c": 8.502}, "sites": [["Pb", "3a", 0, 0, 0], ["Cd", "9d", 0.5307, 0, 0], ["C", "3b", 0, 0, 0.5], ["C", "9e", 0.4669, 0, 0.5], ["O", "9e", 0.5946, 0, 0.5], ["O", "9e", 0.8724, 0, 0.5], ["O", "18f", 0.0075, 0.2058, 0.8208]], "relaxed_in": "r²SCAN", "starting_structure": "a calculated one from the Alexandria database"}, "ground_state": {"method": "r²SCAN", "program": "dft", "energy_above_hull_meV_per_atom": 23, "magnetic_order": "none"}, "notes_on_the_results": {"notes": ["With spin–orbit coupling the conduction bottom is at a point near k = (0, 0.75, 0.5), so the electrons' masses may differ from these."], "on_the_method": {"known_error": "We have no test on bands as narrow as its electrons', whose masses depend strongly on the functional, and whose real carriers often hop as small polarons."}}, "run_times": {"this_property": ["r²SCAN single point with band energies (20 atoms, 54 k-points, bands at 34 k-points): 28 s on 4 vCPUs (Intel Xeon).", "r²SCAN single point with band energies, 3 runs (20 atoms, 54 k-points): from 16 s (bands at 204 k-points) to 54 s (bands at 320 k-points) on 16 vCPUs, summing to 1.8 min.", "BoltzTraP2, band interpolation and Boltzmann transport (20 atoms, 4 bands, 198 irreducible k-points): 4 s on 4 vCPUs (Intel Xeon).", "Together these used 30 vCPU-minutes."]}}